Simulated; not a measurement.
{"step": "MoO2I* → MoOI* + O*", "face": "Mo(111)", "about": "Part of a network of reactions for the thermal atomic layer deposition of Mo on itself. The slab was cut from the crystal at rev-vdW-DF2's lattice (a = 3.149 Å), and is 9.7 Å thick, with its lowest 50% of atoms held. In rev-vdW-DF2 its surface energy is 8% above that of the lowest face that was tried, (110). In rev-vdW-DF2's tests of this slab with Cl, CO and an adatom, a finer k-mesh than the energies' moved an energy of adsorption by up to 0.03 eV (1.5%), a wider cell (where the site was the same) by 0.010 eV (0.6%), and more held layers by 0.06 eV (3.7%), where the percentages are of those energies' mean size.", "method": "Plane-wave PAW DFT in our DFT code. rev-vdW-DF2 made the structures and vibrations, from starts that learned potentials proposed, and r²SCAN+rVV10, optB88-vdW and RPBE are single points on those structures. optB88-vdW is close kin to rev-vdW-DF2, so their agreement shows little, and RPBE has no dispersion, so it binds large fragments too weakly. A star marks what is adsorbed. Each fragment is alone in its cell on a clean face, where a film that grows is crowded and rough. Energies are electronic, with no zero-point energy unless they say so. The slab is Mo84, with its lowest 42 atoms held, in a cell of 1.20 nm² by 25 Å, with a dipole correction. Its k-mesh is 2×2 shifted for structures and 3×3 shifted for energies, which are extrapolated from a Gaussian smearing of 0.2 eV. Each energy had a search for lower electronic states. rev-vdW-DF2's also tested for a magnet, and the other methods have spin only where it found one. Wavenumbers are with the slab held still, so by the reduced mass the stretch of a bond to one of its atoms is too low, by up to about half where that atom is much the lighter. Reactants and products are each at their lowest found, and apart, from runs that aren't among those timed here. Atoms count as bonded within 1.22 times the sum of their covalent radii plus 0.1 Å, and hollows of different stacking aren't told apart.", "search": "The learned potential PET-MAD began 18 scans and 40 guesses with the bonds half made, and refined the lowest, which it also tried at 24 other places. Another learned potential climbed from 32 copies of the lowest tops. DFT tried 2 of the lowest paths, and a lower one may exist. Moves between sites and conformers are taken to be faster than the step. One calculator jumped between all these structures, which is the likely cause of any warning on its trajectory's energy.", "known_errors": ["Against 15 barriers of small molecules on Ru, Rh, Ir and NiAl, derived from measurements (three are those of functionals that match molecular beams, one of them RPBE), the mean absolute error was 0.41 eV (46% of the mean size) in rev-vdW-DF2, 0.50 (55%) in r²SCAN+rVV10, 0.35 (39%) in optB88-vdW and 0.16 (18%) in RPBE. On average rev-vdW-DF2 put the 7 from the gas 0.56 eV (77%) too low, the 5 splittings on the surface 0.29 eV (31%) too low and the 3 recombinations 0.28 eV (22%) too high. In rev-vdW-DF2, 29 differences between them of over 0.2 eV (0.87 on average) were 58% off, and 86% had the right sign. So rev-vdW-DF2 missed our pass mark (0.2 eV and 25%, with differences under 50% off and 85% right in sign). RPBE met it. Trends between faces are barely tested. No measured case had a halogen, a precursor or a large ligand, or was on Mo or a silicide.", "In all 26 whole reactions that were checked against tabulated enthalpies (of metal halides, carbonyls and RuO₄), all four methods put the way from the gaseous precursor to the film too far uphill, by a mean 1.6 to 1.9 eV a molecule (47% to 57% of the mean size). Their spread doesn't show this error, and how it's shared among the steps is unknown.", "A random 162 steps were searched again on PET-MAD alone, about three times as hard and from another seed. In rev-vdW-DF2 its top was over 0.1 eV lower (about 14% of a typical barrier) in 24, and that much higher in 11. Only 10 of the lower ones were converged saddles that lead to the products, and those were at most 0.5 eV lower.", "As a test of the program alone, VASP made r²SCAN+rVV10 single points on the same structures for 1099 steps of smaller fragments without spin. Its barriers differed from our DFT code's by a mean 0.004 eV (0.6% of their mean size), and by at most 0.03."], "outcome": "The top is a saddle that was converged on DFT's forces, with a negative curvature along its mode. DFT relaxations from its two sides gave the structures before and after it. Those could stop at 0.05 eV/Å, so either may be a shelf and no true minimum.", "top_above_the_reactants_eV": {"rev-vdW-DF2": 0.66, "r²SCAN+rVV10": 0.76, "optB88-vdW": 0.66, "RPBE": 0.51, "range": "0.25 eV, 39% of their mean size (0.10 eV without RPBE)"}, "reaction_energy_eV": {"rev-vdW-DF2": 0.1, "r²SCAN+rVV10": 0.14, "optB88-vdW": 0.15, "RPBE": 0.15, "range": "0.05 eV, 37% of their mean size (0.05 eV without RPBE)", "signs": "agree"}, "rates": {"about": "By transition-state theory, at kT/h over the highest in free energy of the top and the two sides, with no tunnelling, diffusion or count of equivalent paths. Where two fragments meet, a constant is per site, and is to be multiplied by both coverages. The adsorbate's atoms vibrate harmonically on a rigid slab, with imaginary modes and those under 50 cm⁻¹ raised to that, which understates the entropy of what is loosely bound.", "°C": [200, 300, 400], "forward": {"rev-vdW-DF2_zero_point_change_to_the_top_eV": -0.02, "rev-vdW-DF2_prefactor_over_the_top_at_300_°C_per_s": "1.0e+13", "log10_rate_constant_per_s": {"rev-vdW-DF2": [6.2, 7.4, 8.3], "r²SCAN+rVV10": [5.1, 6.5, 7.5], "optB88-vdW": [6.1, 7.4, 8.2], "RPBE": [7.8, 8.7, 9.4], "range": [2.7, 2.2, 1.9], "range_without_RPBE": [1.1, 0.9, 0.8]}}, "backward": {"rev-vdW-DF2_zero_point_change_to_the_top_eV": 0.0, "rev-vdW-DF2_prefactor_over_the_top_at_300_°C_per_s": "3.6e+12", "log10_rate_constant_per_s": {"rev-vdW-DF2": [6.6, 7.6, 8.4], "r²SCAN+rVV10": [5.9, 7.1, 7.9], "optB88-vdW": [7.1, 8.1, 8.7], "RPBE": [8.7, 9.4, 9.9], "range": [2.8, 2.3, 2.0], "range_without_RPBE": [1.2, 1.0, 0.8]}}}, "in_rev-vdW-DF2": {"apart": {"MoO2I*": "Mo to 7 Mo; I to 1 Mo; O to 2 Mo (×2)", "MoOI*": "Mo to 7 Mo; I to 3 Mo; O to 1 Mo", "O*": "O to 4 Mo"}, "along_the_path": {"before": {"eV_against_the_top_on_the_structures_mesh": -0.4, "parting_Mo1–O3_Å": 2.06, "bonded": "Mo to 7 Mo; I to 3 Mo; O to 1 Mo; O to 2 Mo"}, "top": {"eV_against_the_top_on_the_structures_mesh": 0.0, "parting_Mo1–O3_Å": 3.48, "bonded": "Mo to 7 Mo; I to 2 Mo; O to 1 Mo; O to 2 Mo"}, "after": {"eV_against_the_top_on_the_structures_mesh": -0.65, "parting_Mo1–O3_Å": 4.09, "bonded": "Mo to 7 Mo; I to 2 Mo; O to 2 Mo (×2)"}}, "at_the_top": {"bonds_to_the_slab_Å": {"Mo1–Mo(s)": [2.5, 2.67, 2.84, 2.88, 2.96, 3.02, 3.16], "I2–Mo(s)": [2.85, 2.88], "O3–Mo(s)": [1.73], "O4–Mo(s)": [2.04, 2.15]}, "own_bonds_Å": {"Mo1–I2": 2.86, "Mo1–O4": 1.96}, "bader_charge_e": -1.89, "bader_charges_e": {"Mo1": 0.44, "I2": -0.4, "O3": -0.86, "O4": -1.07}, "work_function_eV": {"clean": 4.27, "with_it": 4.5}, "d_band_centre_of_the_bonded_atoms_when_clean_eV": -0.17, "largest_move_of_a_slab_atom_Å": 0.38, "wavenumbers_cm-1": "46i 57 70 111 127 133 163 189 281 417 526 813", "structure_Å": "Mo1 0.00 0.00 0.95; I2 -2.27 1.32 2.10; O3 -2.26 -2.47 1.90; O4 1.41 -1.33 1.25; Mo(s) 0.07 0.09 -1.54; Mo(s) -2.48 0.58 -0.67; Mo(s) 0.94 -2.34 -0.58; Mo(s) 1.77 2.05 -0.67; Mo(s) -0.72 2.61 0.09; Mo(s) 2.72 -0.34 0.06; Mo(s) -1.72 -1.95 0.34"}}, "doubts": ["Some of these results are doubtful; see the notes after them."], "notes_on_the_results": {"doubts": ["MoO2I* has a pose 0.33 eV lower in rev-vdW-DF2 that counts as broken, though its Mo–I distance is only 3.57 Å, so its energy depends on where a bond is taken to end."]}, "run_times": ["a search for a fragment's poses with the learned potential PET-MAD (88 atoms): 609 s on 16 vCPUs (Intel Xeon).", "a search for a step's saddles with the learned potential PET-MAD (88 atoms): 1,512 s on 16 vCPUs (Intel Xeon).", "rev-vdW-DF2 search for a saddle and its ends in our DFT code, with the learned potential PET-MAD choosing the steps, 2 runs (88 atoms): 592 to 2,693 s each on 16 vCPUs (AMD EPYC, Intel Xeon).", "rev-vdW-DF2 relaxation of a slab in our DFT code (84 atoms): 71 s on 16 vCPUs (Intel Xeon).", "rev-vdW-DF2 single point on a slab in our DFT code, with a search for lower electronic states, 3 runs (84 to 88 atoms): 55 to 929 s each on 16 vCPUs (AMD EPYC, Intel Xeon).", "r²SCAN+rVV10 single point on a slab in our DFT code, with a search for lower electronic states, 2 runs (84 to 88 atoms): 183 to 491 s each on 16 vCPUs (AMD EPYC, Intel Xeon).", "optB88-vdW single point on a slab in our DFT code, with a search for lower electronic states, 2 runs (84 to 88 atoms): 81 to 165 s each on 16 vCPUs (Intel Xeon).", "RPBE single point on a slab in our DFT code, with a search for lower electronic states, 2 runs (84 to 88 atoms): 76 to 168 s each on 16 vCPUs (AMD EPYC, Intel Xeon).", "searches for saddles and their ends with a learned potential, and not DFT (88 atoms): 28 s on one shared H100.", "rev-vdW-DF2 force constants of an adsorbate by finite differences in our DFT code (88 atoms): 532 s on 16 vCPUs (AMD EPYC)."]}